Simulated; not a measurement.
{"formula": "BaAgCuSe2", "space_group": "Cmme", "property": "band gap", "method": {"name": "HSE06, without phonons or spin–orbit coupling, but for the values that name the coupling", "program": "dft", "known_error": "In our tests on 80 compounds of Cu or Ag, HSE06 missed the measured gap by 0.35 eV on average, and was usually too narrow."}, "notes": ["HSE06's band edges were sought on its k-mesh, at points where the ground state's bands lie at or near their edges, and where its own levels pointed to a narrower gap. So a place that symmetry doesn't fix is usually taken from those bands, and is only rough.", "Coordinates of k are in the reciprocal axes of the conventional cell."], "structure": {"cell": {"a": 5.942, "b": 14.161, "c": 5.688}, "sites": [["Ag", "4a", 0.25, 0, 0], ["Ba", "4g", 0, 0.25, 0.245], ["Cu", "4d", 0, 0, 0.5], ["Se", "8m", 0, 0.1277, 0.7432]], "relaxed_in": "r²SCAN+rVV10", "starting_structure": "a calculated one from the Alexandria database"}, "values": {"band_gap_eV": 1.85, "gap_type": "indirect", "valence_top_at": "zone-boundary point k = (0, 0, 0.5)", "conduction_bottom_at": "zone-boundary point k = (0, 1, 0)", "least_direct_gap_eV": 2.26, "least_direct_gap_at": "near k = (0.56, 0, 0.49)", "band_gap_with_spin_orbit_eV": 1.85}, "ground_state": {"method": "r²SCAN+rVV10", "program": "dft", "energy_above_hull_meV_per_atom": 55, "band_gap_eV": 1.19, "magnetic_order": "none"}, "notes_on_the_results": {"notes": ["Spin–orbit coupling doesn't change the gap in r²SCAN on this structure, and so is taken not to change HSE06's."]}, "run_times": {"this_property": ["HSE06 single point with band energies (10 atoms, 90 k-points, bands at 6 k-points): 46 s on 16 vCPUs (AMD EPYC).", "r²SCAN single point, 2 runs (10 atoms): 8 s (36 k-points) and 17 s (160 k-points) on 4 vCPUs (Intel Xeon).", "r²SCAN single point with band energies, 3 runs (10 atoms, 36 k-points): from 11 s (bands at 22 k-points) to 21 s (bands at 63 k-points) on 4 vCPUs, summing to 51 s.", "r²SCAN+SOC single point with band energies (10 atoms, 36 k-points, with a search for the band edges over many further k-points): 16 s on 16 vCPUs (AMD EPYC).", "Together these used 22 vCPU-minutes.", "Of these, the runs added for a study of the band edges with spin–orbit coupling (methods run: r²SCAN, r²SCAN+SOC) used 9.3 vCPU-minutes.", "A calculation may also rest on runs that weren't added for it."]}}